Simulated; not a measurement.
{"formula": "Mg2Ir5B2As", "space_group": "P4/mbm", "property": "Seebeck coefficient against doping and temperature", "of": {"carriers": "holes"}, "method": {"name": "Boltzmann equation at a constant relaxation time, on r²SCAN's bands with spin–orbit coupling", "program": "The DFT code and BoltzTraP2 26.3.1", "known_error": "In our tests on six undoped semimetals at 300 K, it had the wrong sign in four, and missed the measured coefficients by 9 to 177 μV/K. In later tests with the DFT code on ScAs and WSi₂, whose bands overlap by over 1 eV, it had the right signs, and missed their small coefficients by up to 7 μV/K. Our only test on a doped crystal whose bands overlap by over 0.1 eV in r²SCAN was Cu₃SbSe₄, which is really a semiconductor, and there it missed measured coefficients by up to 340 μV/K. Our checks add no k-points between the lines that a note describes, so a value can occasionally be off by several times what they show, above all where many bands cross near an edge, as in a supercell."}, "notes": ["Each mass is that of one parabolic band with as many holes and the same conductivity or Seebeck coefficient. Those are of the holes alone, and count the undoped crystal's own among them.", "The values without an axis are for grains of all orientations side by side.", "While one sign of carrier conducts, the coefficient depends on how the relaxation time changes with energy, and not on its length. The second set of values has scattering in proportion to the density of states, which in doped crystals missed measurements by more, nearly always falling short, and sometimes had the wrong sign. Among undoped semimetals it had the measured sign in CoSi, NbP, NbAs, TaAs and ScAs, but on r²SCAN's bands not in Fe₂VAl.", "Doping only moves the Fermi level in the static crystal's bands, which is crude at 10²¹ per cm³. Phonon drag and polarons are left out, and whether the crystal can be so doped or so heated isn't calculated."], "caution": "Some of these results are doubtful; see the notes after them.", "values": {"net_doping_per_cm3": [1e+18, 1e+19, 1e+20, 1e+21], "seebeck_coefficient_microvolt_per_K": {"300 K": [-3, -3, -3, -2], "600 K": [-5, -5, -5, -6], "900 K": [-5, -5, -5, -7]}, "seebeck_coefficient_with_scattering_by_density_of_states_microvolt_per_K": {"300 K": [-14, -14, -14, -10], "600 K": [-14, -14, -14, -10], "900 K": [-9, -9, -9, -7]}, "seebeck_coefficient_by_axis_microvolt_per_K": {"a": {"300 K": [-6, -6, -5, -5], "600 K": [-9, -9, -9, -10], "900 K": [-8, -8, -9, -11]}, "c": {"300 K": [-1, -1, -1, 0], "600 K": [-3, -3, -3, -4], "900 K": [-4, -4, -4, -6]}}, "conductivity_over_relaxation_time_1e18_per_ohm_m_s": {"300 K": [250, 250, 250, 250], "600 K": [250, 250, 250, 250], "900 K": [250, 250, 250, 240]}, "conductivity_over_relaxation_time_by_axis_1e18_per_ohm_m_s": {"a": {"300 K": [120, 120, 120, 120], "600 K": [120, 120, 120, 120], "900 K": [120, 120, 120, 120]}, "c": {"300 K": [510, 510, 510, 510], "600 K": [510, 510, 510, 510], "900 K": [510, 510, 510, 500]}}, "undoped_seebeck_coefficient_microvolt_per_K": {"300 K": -3, "600 K": -5, "900 K": -5}, "undoped_seebeck_coefficient_with_scattering_by_density_of_states_microvolt_per_K": {"300 K": -14, "600 K": -14, "900 K": -9}, "undoped_seebeck_coefficient_by_axis_microvolt_per_K": {"a": {"300 K": -6, "600 K": -9, "900 K": -8}, "c": {"300 K": -1, "600 K": -3, "900 K": -4}}, "undoped_conductivity_over_relaxation_time_1e18_per_ohm_m_s": {"300 K": 250, "600 K": 250, "900 K": 250}, "undoped_conductivity_over_relaxation_time_by_axis_1e18_per_ohm_m_s": {"a": {"300 K": 120, "600 K": 120, "900 K": 120}, "c": {"300 K": 510, "600 K": 510, "900 K": 510}}, "undoped_carriers_of_each_sign_per_cm3": {"300 K": 2.9e+21, "600 K": 2.9e+21, "900 K": 2.9e+21}, "fermi_level_below_the_valence_band_top_eV": {"300 K": [0.46, 0.46, 0.46, 0.5], "600 K": [0.45, 0.45, 0.46, 0.5], "900 K": [0.45, 0.45, 0.46, 0.5]}, "conductivity_mass_in_electron_masses": {"300 K": [0.68, 0.68, 0.69, 0.71], "600 K": [0.69, 0.69, 0.69, 0.72], "900 K": [0.7, 0.7, 0.7, 0.74]}, "seebeck_mass_in_electron_masses": {"300 K": [1.0, 1.0, 1.0, 1.0], "600 K": [0.93, 0.93, 0.93, 0.96], "900 K": [0.92, 0.92, 0.92, 0.93]}, "overlap_of_these_bands_eV": 1.01}, "structure": {"cell": {"a": 9.393, "c": 2.963}, "sites": [["Mg", "4g", 0.1747, 0.6747, 0], ["Ir", "2c", 0, 0.5, 0.5], ["Ir", "8j", 0.0734, 0.215, 0.5], ["B", "4g", 0.3748, 0.8748, 0], ["As", "2a", 0, 0, 0]], "relaxed_in": "r²SCAN", "starting_structure": "a calculated one from the Materials Project"}, "ground_state": {"method": "r²SCAN", "program": "dft", "energy_above_hull_meV_per_atom": 22, "magnetic_order": "none"}, "notes_on_the_results": {"notes": ["The undoped crystal's own electrons and holes change the coefficient by 10 μV/K or more up to 10²¹ per cm³ at 300 K, up to 10²¹ at 600 K and up to 10²¹ at 900 K, and the second set's often at heavier doping and lower temperature too. Those values, of which some even have their sign reversed, hang on the overlap, and on giving electrons and holes the same relaxation time. r²SCAN can close a real gap.", "The bands have an overlap of 1.01 eV, against an overlap of 1.09 eV without spin–orbit coupling. A narrow gap or an overlap can change much with the method, and these results with it.", "Within 0.3 eV of their top, the valence bands have maxima at a point near k = (0.15, 0, 0.5) (one valley), at Z (one valley, 0.08 eV lower), at a point near k = (0.25, 0.25, 0.5) (4 valleys, 0.12 eV lower) and at Z (one valley, 0.13 eV lower). Here k is in the reciprocal axes of the conventional cell. Valleys with a barrier of under 15 meV between them count as one. Where two bands cross, the interpolation can make the crossing look like a valley.", "The sums count the calculated bands' states within 1.2 eV of the band edges, with BoltzTraP2's limit on the Fermi function's argument (fd._FD_XMAX) set to 60. For the second set, our script finds the mean squared velocity at each energy in bins of 0.005 meV, on up to eight randomly shifted k-meshes.", "BoltzTraP2 interpolated the bands from 1,524 k-points that symmetry leaves distinct, and misses further points in and around the overlap by about 5 meV. The crystal's lattice planes lie up to 9.4 Å apart, so each k-point near a band edge was put on a line of 12 across the zone, at right angles to those planes. As a check, the sums were repeated with lines of half as many, and on a coarser mesh of the interpolated bands, each time with other random shifts. That changes the given tables of Seebeck coefficients and conductivities by 1% or less, with a coefficient's size taken as at least 86 μV/K and at most 500.", "If the real crystal has a gap, even HSE06 may leave it too narrow or closed, since the structure was relaxed without one, which can move the bonds that set it.", "The undoped values hang on the overlap, and the coefficient above all on the assumption that electrons and holes have the same relaxation time.", "No doping that was calculated gives the coefficient the carriers' own sign, so they have no power factor."]}, "run_times": {"this_property": ["r²SCAN+SOC single point with band energies, 6 runs (20 atoms, 224 k-points): from 34 s (bands at 27 k-points) to 99 s (bands at 130 k-points) on 16 vCPUs (AMD EPYC), summing to 8.3 min.", "r²SCAN+SOC single point with band energies, 6 runs (20 atoms, 224 k-points): from 2.1 min (bands at 149 k-points) to 5.7 min (bands at 148 k-points) on 16 vCPUs (Intel Xeon), summing to 24 min.", "BoltzTraP2, band interpolation and Boltzmann transport, 3 runs (20 atoms, 24 bands): from 52 s to 1.8 min (both of those: 1,524 irreducible k-points) on 4 vCPUs (Intel Xeon), summing to 3.9 min.", "BoltzTraP2, band interpolation and search for valleys (20 atoms, 24 bands, 638 irreducible k-points): 9 s on 4 vCPUs (Intel Xeon).", "Together these used 8.8 vCPU-hours."]}}